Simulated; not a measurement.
{"reaction": "Si(CH2Ph)(OMe)3 → Si(OMe)3 + CH2Ph", "what": "Loss of CH2Ph from (benzyl)trimethoxysilane as a radical, in the gas", "ligands": {"CH2Ph": "benzyl", "OMe": "methoxo"}, "about": "Each species is calculated as one uncharged molecule in vacuum, in its lowest form found, whatever its form in a real solid, liquid or vapour. Molecules are chosen to fill series, and some have never been made.", "series": ["Loss of X from Si(OMe)3X as a radical, in the gas", "Loss of CH2Ph from Si(CH2Ph)Z3 as a radical, in the gas"], "method": {"program": "The DFT code, in Gaussian basis sets, with all electrons and scalar relativity (X2C).", "structures": "Shapes, conformers and spins were searched with the learned potential OrbMol-v2. The lowest few of each spin were then relaxed in PBE0-D3(BJ), which also gave the harmonic vibrations. That used x2c-TZVPPall on C and H, and the energies' basis on other atoms.", "energies": "Single points on those structures, each with a search for lower electronic states, in x2c-TZVPPall (quadruple zeta from K on) with added diffuse functions, and with no counterpoise correction. Open shells are unrestricted, and so is a singlet where that lowers it. Each species has the spin that is lowest in ωB97M-V, which is the main method. ωB97M(2) is a double hybrid.", "CCSD(T)": "On restricted Hartree–Fock orbitals, in x2c-TZVPPall, plus MP2's change on going to x2c-QZVPPall with added diffuse functions. Hf to Hg instead have cc-pwCVTZ-PP and cc-pwCVQZ-PP, with core potentials. The valence is correlated, with any shells just under it, and the rest is frozen. It isn't extrapolated to a complete basis.", "thermal_terms": "An ideal gas at 1 bar, of rigid rotors with PBE0-D3(BJ)'s unscaled harmonic vibrations. The entropy of modes under about 100 cm⁻¹ is damped by Grimme's formula. Only one conformer counts, so entropies and free energies of floppy molecules are rough. All the methods share these terms, and the spin–orbit shift.", "charges_and_bond_orders": "Intrinsic charges and spin populations come from the DFT code's own form of intrinsic atomic orbitals, and bond orders are Wiberg–Mayer indices in similar orbitals.", "spin_orbit_coupling": "Only degenerate radicals' first-order lowering is counted, from their PBE0 orbitals, or for a free atom from the DFT code's built-in PBE atom."}, "check_against_measurements": "On 36 measured main-group bond enthalpies (nearly all to H, halogens or alkyls, and none of them to Ga or In), ωB97M-V is off by a mean of 10 kJ/mol (3.1%), and passes the marks that were set beforehand. Its changes between like molecules are 18% off, and 40 of the 40 clear ones have the right sign. The other methods' mean errors are PBE0-D3(BJ) 4.7% on 39, r²SCAN-D4 5.4% on 39, ωB97M(2) 3.3%, CCSD(T) 3.3% on 38. Cases that the two ωB97M functionals were probably fitted to don't count for those.", "check_of_the_search": "Of 139 random reactions that were searched again, with 2.5 times the effort and other random starts, 0 of 263 species and 2 of 32 saddles came out over 4 kJ/mol lower. The largest fall in a barrier was 41 kJ/mol (13%). The reaction enthalpies moved by a mean of 0.1 kJ/mol (0.04%). That leaves out 1 whose repeat hadn't ended.", "products_less_reactants": {"enthalpy_at_298_K_kJ_per_mol": {"ωB97M-V": 364.4, "PBE0-D3(BJ)": 337.4, "r²SCAN-D4": 317.1, "ωB97M(2)": 361.8, "CCSD(T)": 356.3}, "agreement": "The 5 values agree on its sign. They span 47 kJ/mol, or 13% of ωB97M-V's.", "its_parts_kJ_per_mol": {"ωB97M-V electronic energy": 376.8, "spin–orbit shift": 0.0, "PBE0-D3(BJ) zero-point energy": -13.9, "heating to 298 K": 1.5}, "PBE0-D3(BJ)_entropy_at_298_K_J_per_mol_K": 194, "ωB97M-V_Gibbs_energy_at_1_bar_kJ_per_mol": {"298 K": 307, "500 K": 265, "700 K": 224}, "D3(BJ)_dispersion's_part_of_PBE0's_value_kJ_per_mol": 23.2}, "the_broken_bond_in_PBE0-D3(BJ)": {"ligand": "CH2Ph", "distances_Å": {"Si–C": 1.865}, "bond_order": 0.78, "relaxed_force_constant_N_per_m": 286, "ligand's_intrinsic_charge_e": -0.33, "ligand's_Bader_charge_e": -0.7, "electronic_energy_to_part_the_unrelaxed_fragments_kJ_per_mol": 408, "their_relaxation_afterwards_kJ_per_mol": {"the rest": -4, "the ligand": -55}}, "ceilings_on_the_rate": {"method": "A rough ceiling, as no path was searched: the equilibrium constant, times the rate at which the two products would rejoin if every collision of hard spheres 5 Å across did so, and at most kT/h. A barrier to rejoining, a change of spin or the need to line up makes the real rate lower, perhaps by powers of ten. It's the forward rate alone, in the high-pressure limit, so a small molecule at a reactor's pressure can be far slower, and a surface far faster. The rates aren't checked against measurements, and an error of 10 kJ/mol changes one 8-fold at 300 °C. The methods share their entropies, whose error can be tenfold too, and isn't in the spread.", "200 °C": {"log10_of_the_rate_per_s": {"ωB97M-V": -20.2, "PBE0-D3(BJ)": -17.2, "r²SCAN-D4": -14.9, "ωB97M(2)": -19.9, "CCSD(T)": -19.3}, "spread_across_methods_in_powers_of_ten": 5.2, "in_ωB97M-V": {"set_by": "the products' parting", "ΔH_kJ_per_mol": 364, "log10_of_the_prefactor_of_exp(−ΔH/RT)_per_s": 20.0}}, "300 °C": {"log10_of_the_rate_per_s": {"ωB97M-V": -13.1, "PBE0-D3(BJ)": -10.6, "r²SCAN-D4": -8.8, "ωB97M(2)": -12.9, "CCSD(T)": -12.4}, "spread_across_methods_in_powers_of_ten": 4.3, "in_ωB97M-V": {"set_by": "the products' parting", "ΔH_kJ_per_mol": 363, "log10_of_the_prefactor_of_exp(−ΔH/RT)_per_s": 20.0}}, "400 °C": {"log10_of_the_rate_per_s": {"ωB97M-V": -8.1, "PBE0-D3(BJ)": -6.0, "r²SCAN-D4": -4.5, "ωB97M(2)": -7.9, "CCSD(T)": -7.5}, "spread_across_methods_in_powers_of_ten": 3.7, "in_ωB97M-V": {"set_by": "the products' parting", "ΔH_kJ_per_mol": 362, "log10_of_the_prefactor_of_exp(−ΔH/RT)_per_s": 19.9}}}, "species": [{"species": "Si(CH2Ph)(OMe)3", "name": "(benzyl)trimethoxysilane", "formula": "C10H16O3Si", "spin": "singlet", "starts_relaxed": {"by the learned potential": 40, "by DFT, until clearly higher": 2}, "in_PBE0-D3(BJ)": {"bonds_to_the_centre": [{"ligand": "CH2Ph", "count": 1, "distances_Å": {"Si–C": 1.865}, "bond_order": 0.78, "relaxed_force_constant_N_per_m": 286, "ligand's_intrinsic_charge_e": -0.33}, {"ligand": "OMe", "count": 2, "distances_Å": {"Si–O": 1.63}, "bond_order": 0.78, "relaxed_force_constant_N_per_m": 482, "ligand's_intrinsic_charge_e": -0.46}, {"ligand": "OMe", "count": 1, "distances_Å": {"Si–O": 1.641}, "bond_order": 0.75, "relaxed_force_constant_N_per_m": 453, "ligand's_intrinsic_charge_e": -0.47}], "angles_degrees": {"C–Si–O": [106, 112, 113], "O–Si–O": [106, 109, 112]}, "centre's_charge_e": {"intrinsic": 1.7, "Bader": 3.17}, "dipole_moment_D": 1.13, "highest_filled_level_eV": -6.76, "orbital_gap_eV": 6.48, "zero_point_energy_kJ_per_mol": 651.6, "entropy_at_298_K_J_per_mol_K": 547, "strongest_harmonic_infrared_bands_[cm⁻¹,km/mol]": [[790, 82], [845, 106], [858, 112], [1146, 560], [1216, 289]], "atoms_Å": "Si 0.000 0.000 0.000; C 2.164 -1.963 1.879; C 2.240 -3.109 2.654; C 1.971 -4.350 2.096; C 1.631 -4.431 0.753; C 1.557 -3.283 -0.019; C 1.820 -2.030 0.531; C 1.666 -0.787 -0.290; H 2.366 -0.998 2.329; H 2.510 -3.032 3.701; H 2.029 -5.246 2.701; H 1.421 -5.395 0.304; H 1.282 -3.354 -1.065; H 2.447 -0.059 -0.055; H 1.749 -1.010 -1.356; C -1.398 1.810 -1.394; O -0.213 1.066 -1.216; H -1.632 2.410 -0.508; H -2.247 1.153 -1.602; H -1.255 2.481 -2.241; C -1.660 -1.859 1.063; O -1.224 -1.068 -0.023; H -0.973 -2.689 1.241; H -1.741 -1.265 1.976; H -2.643 -2.262 0.814; C 0.770 1.782 1.862; O -0.075 0.730 1.467; H 0.765 2.600 1.134; H 1.803 1.443 1.989; H 0.417 2.167 2.819"}}, {"species": "Si(OMe)3", "name": "trimethoxosilicon", "formula": "C3H9O3Si", "spin": "doublet", "⟨S²⟩_in_ωB97M-V": 0.751, "starts_relaxed": {"by the learned potential": 32, "by DFT, until clearly higher": 2}, "in_PBE0-D3(BJ)": {"bonds_to_the_centre": [{"ligand": "OMe", "count": 3, "distances_Å": {"Si–O": 1.635}, "bond_order": 0.82, "relaxed_force_constant_N_per_m": 456, "ligand's_intrinsic_charge_e": -0.45}], "angles_degrees": {"O–Si–O": [108]}, "centre's_charge_e": {"intrinsic": 1.34, "Bader": 2.45}, "centre's_intrinsic_spin_population": 0.73, "dipole_moment_D": 0.55, "highest_filled_level_eV": -5.62, "orbital_gap_eV": 3.81, "zero_point_energy_kJ_per_mol": 335.6, "entropy_at_298_K_J_per_mol_K": 427, "strongest_harmonic_infrared_bands_[cm⁻¹,km/mol]": [[823, 181], [1141, 726], [1209, 246], [3029, 204], [3098, 80]], "atoms_Å": "Si 0.000 0.000 0.000; C 1.445 -1.307 1.879; O 1.193 -0.985 0.527; H 1.682 -0.411 2.458; H 2.299 -1.983 1.908; H 0.588 -1.808 2.337; C 0.248 -0.805 -2.572; O 0.193 0.224 -1.608; H 0.373 -0.341 -3.551; H 1.093 -1.473 -2.386; H -0.674 -1.394 -2.581; C -0.594 2.602 0.453; O 0.165 1.447 0.743; H -0.453 2.915 -0.584; H -1.661 2.433 0.629; H -0.255 3.400 1.113"}}, {"species": "CH2Ph", "name": "benzyl radical", "formula": "C7H7", "smiles": "[CH2]c1ccccc1", "spin": "doublet", "⟨S²⟩_in_ωB97M-V": 0.791}], "run_times": ["search over shapes, conformers and spins, with the learned potential OrbMol-v2, 3 runs (14 to 30 atoms): 38 to 231 s each on 4 vCPUs (AMD EPYC).", "PBE0-D3(BJ) relaxations and vibrations, in the DFT code (30 atoms): 181 s on 16 vCPUs (AMD EPYC).", "single points in four functionals, with PBE0's charges and bond orders, in the DFT code (30 atoms): 131 s on 16 vCPUs (AMD EPYC).", "PBE0-D3(BJ) relaxations and vibrations, in the DFT code (16 atoms): 60 s on 8 vCPUs (AMD EPYC).", "single points in four functionals, with PBE0's charges and bond orders, in the DFT code (16 atoms): 38 s on 8 vCPUs (AMD EPYC).", "PBE0-D3(BJ) relaxations and vibrations, in the DFT code (14 atoms): 91 s on 4 vCPUs (AMD EPYC).", "single points in four functionals, with PBE0's charges and bond orders, in the DFT code (14 atoms): 86 s on 4 vCPUs (AMD EPYC).", "CCSD(T) in a triple-zeta basis, and MP2 in a quadruple-zeta one, in the DFT code (30 atoms): 67 s on one H200.", "CCSD(T) in a triple-zeta basis, and MP2 in a quadruple-zeta one, in the DFT code, 2 runs (14 to 16 atoms): 287 to 532 s each on 16 vCPUs (AMD EPYC).", "PBE0-D3(BJ) single points of the two unrelaxed fragments, in the DFT code (16 atoms): 11 s on 8 vCPUs (AMD EPYC)."]}